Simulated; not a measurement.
{"formula": "Y(SeO3)F", "space_group": "P-1", "property": "refractive index and optical absorption", "method": {"name": "r²SCAN by independent particles, moved to HSE06's gap, without excitons, local fields, phonons or spin–orbit coupling", "program": "dft", "known_error": "In our tests on 54 crystals with direct gaps over 1.2 eV, it missed the refractive index measured below the gap by 3% on average, while Abbe numbers were about a quarter too high, and absorption near the edge was often only half the measured."}, "notes": ["Local fields, which are strong in a molecule or a molecular ion, would lower the index most along its bonds, and can halve the birefringence.", "Coordinates of k are in the reciprocal axes of the conventional cell.", "The remaining notes are on the crystal's structure and ground state.", "The gap in r²SCAN is typically 20 to 30% too narrow, by our tests."], "caution": "The crystal's structure or ground state is in some doubt; see the notes after the results.", "values": {"refractive_index_at_long_wavelengths": 1.71, "electronic_permittivity": 2.92, "refractive_index_at_589_nm": 1.73, "refractive_index_at_589_nm_by_polarisation": {"at 19° from a": 1.63, "at 7° from c": 1.75, "at 9° from b": 1.81}, "birefringence_at_long_wavelengths": 0.174, "birefringence_at_589_nm": 0.186, "abbe_number": 44, "onset_of_direct_absorption_at_1_per_μm_eV": 5.77, "onset_above_band_gap_eV": 0.07, "onset_of_direct_absorption_at_10_per_μm_eV": 6.22, "direct_absorption_at_589_nm_per_μm": 0, "efficiency_of_an_ideal_solar_cell_0.5_μm_thick_by_direct_absorption_percent": 0.0}, "structure": {"cell": {"a": 4.366, "b": 6.53, "c": 6.958, "alpha": 92.4, "beta": 95.03, "gamma": 96.49}, "sites": [["Y", "2i", 0.0414, 0.1359, 0.2573], ["Se", "2i", 0.18, 0.3554, 0.7783], ["O", "2i", -0.0075, 0.817, 0.0713], ["O", "2i", 0.0889, 0.4867, 0.2695], ["O", "2i", 0.1167, 0.177, 0.5857], ["F", "2i", 0.4583, 0.8422, 0.7589]], "relaxed_in": "r²SCAN", "starting_structure": "a calculated one from the Open Quantum Materials Database"}, "ground_state": {"method": "r²SCAN", "program": "dft", "energy_above_hull_meV_per_atom": 10, "magnetic_order": "none"}, "notes_on_the_results": {"notes": ["Every transition is moved up by 1.03 eV, which makes the least direct gap 5.77 eV, as in HSE06. The band gap in HSE06 is 5.70 eV, and without phonons nothing is absorbed between the two.", "The transition across r²SCAN's least direct gap, at a point near k = (−0.49, 0.27, 0.17), is weak: its Kane energy 2|p|²/m is 0.69 eV, as a mean over polarisations. The first transition at that point whose mean Kane energy is 1 eV or more lies 1.80 eV higher.", "Some polarisation reaches 1 per μm at 5.77 eV, and at 6.11 eV all of them do, a spread of 0.34 eV. The first polarisation lies at 24° from c and the last at 16° from b, 84° apart.", "Up to 13 eV, the mean ε₂, smoothed by 0.1 eV, has peaks of 3.2 at 7.6 eV, 3.0 at 9.7 eV and 3.3 at 10.7 eV.", "The onsets share the error of HSE06's gap. In our tests on crystals other than halides to which it gave 4 to 6 eV, HSE06 missed 14 measured band gaps by 0.4 eV on average, nearly always too narrow, and 28 edges of absorption by as much, either way.", "The remaining notes are on the crystal's structure and ground state.", "Another structure of this formula, one from the Materials Project in space group P2_1/c, lies 7 meV per atom below the crystal."]}, "run_times": {"this_property": ["HSE06 single point with band energies (12 atoms, 32 k-points, bands at 6 k-points): 16 s on 16 vCPUs (AMD EPYC).", "r²SCAN single point with independent-particle optics (12 atoms, 84 k-points, 103 bands, k·p interpolation between the k-points): 58 s on 4 vCPUs (AMD EPYC).", "r²SCAN single point with independent-particle optics (12 atoms, 84 k-points, 1 k-point for the optics, 35 empty bands): 23 s on 4 vCPUs (AMD EPYC).", "Together these used 9.7 vCPU-minutes."]}}